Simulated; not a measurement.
{"formula": "Hg5Se4S", "space_group": "R3m", "property": "surface energy and work function", "of": {"face": "(1 0 -1 1)", "terminations": ["Hg, with Se at 0.19 Å, Hg at 0.74 Å, Se at 0.92 Å, Hg at 1.49 Å and S at 1.67 Å beneath it as cut", "Se, with Hg at 0.19 Å, Se at 0.74 Å, Hg at 0.92 Å and S at 1.48 Å beneath it as cut"]}, "method": {"name": "r²SCAN+rVV10 on a slab", "program": "dft", "known_error": "In our r²SCAN tests, work functions were 0.2 eV too low on average and up to 0.7 (37 faces of 16 crystals), and five elements' mean surface energies within 21% of measurement; compounds' are untested."}, "notes": ["The surface stress is rough: in our test on one face of a metal, it went from 0.8 to 1.9 N/m with the mesh and the thickness.", "The cut breaks 7.9 Hg–Se (2.65 Å) and 1.3 Hg–S (2.59 Å) bonds per nm², for the two new faces together.", "The slab's two sides differ, so its energy and stress are their means, and any pair of numbers is in the order of the terminations.", "The slab is bare and stoichiometric. A learned potential (PET-OMat) chose its cut and starting positions, from which r²SCAN+rVV10 relaxed it, with its middle held. A reconstruction may have been missed, and no other thickness was tried.", "The values leave out spin–orbit coupling."], "caution": "Some of these results are doubtful; see the notes after them.", "structure": {"cell": {"a": 4.307, "c": 52.844}, "sites": [["Hg", "3a", 0, 0, 0], ["Hg", "3a", 0, 0, 0.1977], ["Hg", "3a", 0, 0, 0.3956], ["Hg", "3a", 0, 0, 0.5987], ["Hg", "3a", 0, 0, 0.7966], ["Se", "3a", 0, 0, 0.1475], ["Se", "3a", 0, 0, 0.5485], ["Se", "3a", 0, 0, 0.7464], ["Se", "3a", 0, 0, 0.9495], ["S", "3a", 0, 0, 0.3473]], "relaxed_in": "r²SCAN+rVV10", "starting_structure": "a calculated one from the Alexandria database", "slab": {"atoms": 30, "thickness_A": 11.2, "surface_cell": {"a": 4.31, "b": 17.79, "gamma": 97.0}}}, "values": {"mean_surface_energy_J_per_m2": 0.36, "work_function_eV": null, "mean_tensile_surface_stress_averaged_over_directions_N_per_m": 0.2, "outer_atoms_move_out_from_slab_middle_A": [{"Hg": -0.96}, {"Se": 0.01}]}, "ground_state": {"method": "r²SCAN+rVV10", "program": "dft", "energy_above_hull_meV_per_atom": 32, "magnetic_order": "none"}, "notes_on_the_results": {"notes": ["The crystal has next to no gap, but the slab has one of 0.44 eV, and its Fermi level is taken at the middle of that. So its levels are unreliable, and aren't given as values.", "Relaxing forms new Hg–Se bonds of 2.79 Å in place of severed ones.", "It moves Hg atoms by up to 2.1 Å, so the values are of a face that has rearranged, and may no longer end as it was cut.", "The atoms of so soft a crystal can stay where the learned potential left them, with forces under the limit, so the outer atoms' moves are unsure.", "Another cut of this face gives 0.38 J/m², as the mean of its two sides.", "The remaining notes are on the crystal's structure and ground state.", "The ground state's bands, in r²SCAN+rVV10, touch or overlap only slightly, and that functional can close a real gap."]}, "run_times": {"this_property": ["The learned potential PET-OMat, first guess at the structure, which DFT may not use (10 atoms): 7 s on 4 vCPUs (AMD EPYC).", "The learned potential PET-OMat, screening and relaxations of candidate slabs, 3 runs (at most 112 atoms): from 1.9 min (1 face) to 6.3 min (14 faces) on 16 vCPUs (AMD EPYC), summing to 11 min.", "r²SCAN+rVV10 relaxation in a fixed cell, 6 runs (cell with vacuum): from 2.8 min (30 atoms, 27 k-points, 7 steps) to 15 min (60 atoms, 15 k-points, 14 steps) on 16 vCPUs (AMD EPYC), summing to 47 min.", "r²SCAN+rVV10 single point, 11 runs: from 85 s (10 atoms, 936 k-points) to 4.5 min (60 atoms, 28 k-points, cell with vacuum) on 16 vCPUs (AMD EPYC), summing to 30 min.", "r²SCAN+rVV10 single point with band energies, 6 runs (cell with vacuum): from 2.6 min (30 atoms, 52 k-points, bands at 26 k-points) to 7.2 min (60 atoms, 28 k-points, bands at 17 k-points) on 16 vCPUs (AMD EPYC), summing to 30 min.", "Together these used 32 vCPU-hours.", "These runs were for 6 cuts of its faces together."]}}